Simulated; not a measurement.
{"formula": "Ba2YSn2F11", "space_group": "P3_2", "property": "electric field gradients and quadrupole couplings", "method": {"name": "r²SCAN", "program": "dft", "known_error": "In our tests on 74 crystals, 83 quadrupole couplings of various elements lay typically 10% from the measured ones, and within 25% four times in five, though small ones can be far off."}, "notes": ["The gradients are for atoms at rest. Vzz is the tensor's principal value of largest size. A coupling is the size of eQVzz/h, for the isotope's tabulated quadrupole moment Q (Stone, IAEA, INDC(NDS)-0833, 2021). A site's number counts its element's sites in the structure's order.", "Spin–orbit coupling is left out, which can move the gradients at and beside Sn. In our tests it moved some heavy elements' by next to nothing, and Bi's in Bi₂Se₃ by over half.", "The remaining notes are on the crystal's structure and ground state.", "The gap of a halide in r²SCAN is typically 25 to 35% too narrow, by our tests."], "caution": "Some of these results are doubtful; see the notes after them.", "structure": {"cell": {"a": 8.08, "c": 14.488}, "sites": [["Ba", "3a", -0.0069, 0.1502, 0], ["Ba", "3a", 0.4513, 0.1255, 0.7997], ["Y", "3a", 0.1567, 0.4746, 0.2154], ["Sn", "3a", 0.1176, 0.3984, 0.7234], ["Sn", "3a", 0.4394, 0.3495, 0.548], ["F", "3a", 0.0933, 0.6937, 0.4452], ["F", "3a", 0.1847, 0.0266, 0.5204], ["F", "3a", 0.0052, 0.8437, 0.0734], ["F", "3a", 0.1943, 0.838, 0.6847], ["F", "3a", 0.1737, 0.7477, 0.2358], ["F", "3a", 0.1874, 0.5374, 0.5856], ["F", "3a", 0.0969, 0.565, 0.0736], ["F", "3a", 0.2635, 0.0715, 0.9563], ["F", "3a", 0.5204, 0.1501, 0.6032], ["F", "3a", 0.5139, 0.2669, 0.4271], ["F", "3a", 0.4687, 0.2116, 0.2252]], "relaxed_in": "r²SCAN", "starting_structure": "a calculated one from the Materials Project"}, "values": {"sites": {"Ba1": {"Vzz_1e21_V_per_m2": 9.69, "asymmetry": 0.22, "Vzz_axis": "at 89° to its shortest bond (to F)", "isotope": "137Ba", "quadrupole_coupling_size_MHz": 55.3, "highest_NQR_line_MHz": 27.9}, "Ba2": {"Vzz_1e21_V_per_m2": -5.89, "asymmetry": 0.46, "Vzz_axis": "towards a neighbouring F", "isotope": "137Ba", "quadrupole_coupling_size_MHz": 33.6, "highest_NQR_line_MHz": 17.4}, "Y": {"Vzz_1e21_V_per_m2": -4.32, "asymmetry": 0.99}, "Sn1": {"Vzz_1e21_V_per_m2": -16.5, "asymmetry": 0.4}, "Sn2": {"Vzz_1e21_V_per_m2": -23.2, "asymmetry": 0.24}, "F1": {"Vzz_1e21_V_per_m2": -2.36, "asymmetry": 0.83}, "F2": {"Vzz_1e21_V_per_m2": -1.44, "asymmetry": 0.98}, "F3": {"Vzz_1e21_V_per_m2": 6.79, "asymmetry": 0.26}, "F4": {"Vzz_1e21_V_per_m2": -2.47, "asymmetry": 0.41}, "F5": {"Vzz_1e21_V_per_m2": 2.57, "asymmetry": 0.59}, "F6": {"Vzz_1e21_V_per_m2": 5.64, "asymmetry": 0.34}, "F7": {"Vzz_1e21_V_per_m2": 5.94, "asymmetry": 0.65}, "F8": {"Vzz_1e21_V_per_m2": 5.6, "asymmetry": 0.17}, "F9": {"Vzz_1e21_V_per_m2": 4.97, "asymmetry": 0.4}, "F10": {"Vzz_1e21_V_per_m2": 6.69, "asymmetry": 0.43}, "F11": {"Vzz_1e21_V_per_m2": 5.67, "asymmetry": 0.47}}}, "ground_state": {"method": "r²SCAN", "program": "dft", "energy_above_hull_meV_per_atom": 74, "magnetic_order": "none"}, "notes_on_the_results": {"notes": ["Where the asymmetry is near 1, Vzz's sign and axis say little.", "The remaining notes are on the crystal's structure and ground state.", "The crystal's relaxation moved far from the starting structure."]}, "run_times": {"this_property": ["r²SCAN single point with electric field gradients (48 atoms, 75 k-points): 38 s on 16 vCPUs (Intel Xeon)."]}}